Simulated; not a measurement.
{"formula": "KCrSe2", "space_group": "R-3m", "property": "orbital make-up of the electronic states", "method": {"name": "r²SCAN, with Löwdin's projections of the states", "program": "our DFT code", "known_error": "In our tests on 61 crystals, our DFT code and VASP agreed within 0.05 eV on a centre and 1 point on a share nine times in ten, but another choice of orbitals often changes a share by 10 to 60% of itself, and typically moves a centre by 0.1 eV, or by 0.3 for an early metal's d and 0.7 for a metal's p."}, "notes": ["Our DFT code projects the states on free atoms' orbitals, made orthogonal by Löwdin's method, and our own script averages over energy, so counts and shares are approximate.", "A shell's centre is the mean energy of the middle 80% of its filled states, over all its element's atoms, and its marks are the means around their 10% and 90% points. Its count includes its share of the bonds, so a formally empty shell has one too.", "Energies are from the valence-band top, and states are counted down to −17 eV. A shell may have gaps between its marks, so its centre is a mean and needn't be a level. Weight in a distant band can pull a mark far out, and the centre too.", "The shares of the highest filled and the lowest empty state are means over any states that are degenerate with them. Those within 0.3 eV can differ, since a flatter band nearby can outweigh that state.", "The rest of the states lies in shells that aren't named, such as most elements' outer s, or in no orbital, as between the atoms. Most metals' empty p shells aren't projected on, so their neighbours' counts and shares take in part of that weight.", "These states are calculated without spin–orbit coupling, which would split Se 4p.", "The remaining notes are on the crystal's structure and ground state.", "r²SCAN can choose the wrong magnetic order, or give one to a crystal that really has none."], "caution": "The crystal's structure or ground state is in some doubt; see the notes after the results.", "values": {"filled_shells": {"K 3p": {"electrons_per_atom": 6.0, "centre_eV": -14.16, "lower_mark_eV": -14.4, "upper_mark_eV": -13.8}, "Cr 3d": {"electrons_per_atom": 4.7, "centre_eV": -1.93, "lower_mark_eV": -4.1, "upper_mark_eV": -0.8}, "Se 4p": {"electrons_per_atom": 4.9, "centre_eV": -2.39, "lower_mark_eV": -4.0, "upper_mark_eV": -0.7}}, "shares_within_0.3_eV_of_the_valence_band_top_percent": {"Se 4p": 83, "Cr 3d": 14, "the rest": 3}, "shares_within_0.3_eV_of_the_conduction_band_bottom_percent": {"Cr 3d": 53, "Se 4p": 31, "the rest": 16}, "shares_of_the_highest_filled_state_percent": {"Se 4p": 98, "the rest": 2}, "shares_of_the_lowest_empty_state_percent": {"Cr 3d": 58, "Se 4p": 19, "the rest": 22}, "other_spins_edge_below_the_valence_band_top_eV": 0.12, "other_spins_edge_above_the_conduction_band_bottom_eV": 0.73, "top_and_bottom_have_opposite_spins": false}, "structure": {"cell": {"a": 3.835, "c": 22.163}, "sites": [["K", "3a", 0, 0, 0], ["Cr", "3b", 0, 0, 0.5], ["Se", "6c", 0, 0, 0.2269]], "relaxed_in": "r²SCAN", "starting_structure": "a calculated one from the Alexandria database"}, "ground_state": {"method": "r²SCAN", "program": "our DFT code", "energy_above_hull_meV_per_atom": 0, "magnetic_order": "ferromagnetic", "kind_of_order_is_decided_in_this_method": false}, "notes_on_the_results": {"notes": ["The highest energy at which K 3p holds most of the states is −13.96 eV, and the next band begins 0.30 eV above that.", "The remaining notes are on the crystal's structure and ground state.", "The magnetic order is undecided, since the lowest states are too close to rank with confidence.", "The gap depends on the order: in r²SCAN and on the same k-points, another state, with opposed spins and no net moment, has a gap that is 0.13 eV wider.", "Without a U, the gap in r²SCAN of a compound with moments on an open d shell can be several times too narrow."]}, "run_times": {"this_property": ["Our DFT code, r²SCAN single point with density of states (4 atoms, 8×8×8 k-mesh, 17×17×17 k-mesh for the density of states, spin-polarised): 14 s on 16 vCPUs (AMD EPYC)."]}}